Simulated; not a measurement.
{"formula": "C5H11N3S", "space_group": "P2_1/c", "property": "band gap", "method": {"name": "HSE06, without phonons or spin–orbit coupling, but for the values that name the coupling", "program": "dft", "known_error": ""}, "caution": "The crystal's structure or ground state is in some doubt; see the notes after the results.", "values": {"band_gap_eV": 4.0, "gap_type": "direct", "valence_top_at": "Γ", "conduction_bottom_at": "Γ", "least_direct_gap_eV": 4.0, "band_gap_with_spin_orbit_eV": 4.0}, "structure": {"cell": {"a": 6.9, "b": 9.598, "c": 11.274, "beta": 106.03}, "sites": [["C", "4e", 0.2276, 0.1852, 0.3341], ["C", "4e", 0.2249, 0.547, 0.3686], ["C", "4e", 0.2469, 0.0968, 0.4452], ["C", "4e", 0.2495, 0.7395, 0.5152], ["C", "4e", 0.27, 0.1655, 0.5674], ["H", "4e", 0.0965, 0.2539, 0.321], ["H", "4e", 0.1449, 0.4884, 0.4231], ["H", "4e", 0.1459, 0.1368, 0.6058], ["H", "4e", 0.1406, 0.537, 0.2716], ["H", "4e", 0.2115, 0.1212, 0.2522], ["H", "4e", 0.2349, 0.7359, 0.8353], ["H", "4e", 0.2701, 0.2214, 0.0587], ["H", "4e", 0.2799, 0.5814, 0.1157], ["H", "4e", 0.3598, 0.2525, 0.3465], ["H", "4e", 0.3763, 0.5036, 0.3824], ["H", "4e", 0.4111, 0.1348, 0.6347], ["N", "4e", 0.2318, 0.6926, 0.4017], ["N", "4e", 0.2406, 0.5359, 0.9286], ["N", "4e", 0.2564, 0.6194, 0.0291], ["S", "4e", 0.2623, 0.6371, 0.6393]], "relaxed_in": "r²SCAN+rVV10", "starting_structure": "a measured one from the Crystallography Open Database"}, "ground_state": {"method": "r²SCAN+rVV10", "program": "dft", "energy_above_hull_meV_per_atom": 174, "band_gap_eV": 3.15, "magnetic_order": "none"}, "notes_on_the_results": {"notes": ["Spin–orbit coupling doesn't change the gap in r²SCAN on this structure, and so is taken not to change HSE06's.", "The remaining notes are on the crystal's structure and ground state.", "Its volume ends 7% smaller than in the measured structure from which it began. The calculation leaves out thermal and zero-point expansion.", "Another structure of this formula, a measured one (COD 4332493) in space group P2_1/c too, made of separate C₅H₁₁N₃S molecules whose atoms are bonded differently, lies 40 meV per atom below the crystal."]}, "run_times": {"this_property": ["HSE06 single point with band energies (80 atoms, 12 k-points, bands at 6 k-points): 45 s on 32 vCPUs (Intel Xeon).", "r²SCAN single point, 2 runs (80 atoms): 14 s (16 k-points) and 27 s (60 k-points) on 16 vCPUs (Intel Xeon).", "r²SCAN single point with band energies, 2 runs (80 atoms, 16 k-points): 10 s (bands at 5 k-points) and 47 s (bands at 46 k-points) on 16 vCPUs.", "r²SCAN+SOC single point with band energies (80 atoms, 16 k-points, with a search for the band edges over many further k-points): 36 s on 16 vCPUs (AMD EPYC).", "Together these used 60 vCPU-minutes.", "Of these, the runs added for a study of the band edges with spin–orbit coupling (methods run: r²SCAN, r²SCAN+SOC) used 36 vCPU-minutes.", "A calculation may also rest on runs that weren't added for it."]}}